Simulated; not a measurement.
{"material": "amorphous Ge₁₇Sn₁₄Se₆₉", "family": "selector and phase-change alloys", "design": {"base": "Se", "second": "Ge", "second_percent": 17, "third": "Sn", "third_percent": 14, "fourth": null, "fourth_percent": 0}, "nominal_atomic_percent": {"Ge": 17.0, "Se": 69.0, "Sn": 14.0}, "method": "One cell of this glass, which learned potentials quenched from the melt and DFT then relaxed. One cell's values scatter about the glass's. The melts were cooled under a load, which was chosen to bring six trial glasses near their measured densities. So fast a quench leaves more disorder than a real glass has, and the composition may really crystallise or unmix. VASP then calculated the cells in r²SCAN+rVV10 at one k-point, without spin. A cell counts as relaxed if no force is over 0.15 eV/Å. A learned potential proposes how the ions follow a strain or a field, and directions in which it slides are pinned. That can leave one cell's modulus a fifth too high. The moduli are Voigt's averages, an upper bound. Neighbours are counted within 0.4 Å of the sum of their covalent radii but not across four-membered rings, and their means are over the atoms. The mean bond length averages each kind of bond's median. The formation energy is from the elements' crystals and molecules, whose runs had their own cutoff and k-meshes, with no correction. The electrons' responses are plain r²SCAN's. The spectrum is of independent electrons on a finer mesh, with the empty bands raised by HSE06's shift. Tauc's line is fitted where α is 100,000 to 400,000 per cm. The index is at 1550 nm, from that spectrum alone. The index leaves out the defects' absorption, below the Tauc gap or under 0.25 eV in r²SCAN. A nearly gapless cell's index can be a fifth from the others'.", "check_against_measurements": {"summary": "Against measurements on chalcogenide films and glasses, this method's mean error, and its root-mean-square error in a change, were: density 3% low and 4% (32 cases, and 1 with no value); Young's modulus 14% low and 20% (32 cases); index 7% high and 11% (18 cases); dielectric constant κ 4% high and 24% (8 cases, and 2 with no value); Tauc gap 22% low and 29% (27 cases). Over amorphous materials of all sorts, they were 1% high and 2% for 50 bond lengths, and 1% high and 13% for 53 coordination numbers. Between like materials the Tauc gap did no better than predicting no change. There were too few cases to judge dielectric constant κ. No formation energy or thermal conductivity was compared.", "properties": {"density": {"bar": "met", "least_change_taken_as_resolved": "10%"}, "Young's modulus": {"bar": "missed, with an error in a change of 20%, against a bar of 13% and 44% for predicting no change", "least_change_taken_as_resolved": "22%"}, "refractive index": {"bar": "missed, with an error in a change of 11%, against a bar of 3.5% and 22% for predicting no change", "least_change_taken_as_resolved": "13%"}, "mean bond length": {"bar": "missed, with an error in a change of 2.7% among films, against a bar of 2% and 22% for predicting no change", "least_change_taken_as_resolved": "4%"}, "mean coordination number": {"bar": "missed, with an error in a change of 13% (15% among films), against a bar of 10% and 69% for predicting no change", "least_change_taken_as_resolved": "17%"}}, "failed": {"Tauc gap, between like materials": "an error in a change of 29%, against a bar of 9% and 24% for predicting no change"}}, "atoms_in_the_cell": {"Ge": 17, "Se": 69, "Sn": 14}, "density_g_per_cm3": 4.59, "youngs_modulus_gpa": 17.53, "mean_coordination": 2.6, "mean_bond_length_angstrom": 2.462, "formation_energy_ev_per_atom": -0.215, "static_dielectric_constant": 11.862, "refractive_index": 2.728, "tauc_gap_ev": 1.211, "bulk_modulus_gpa": 13.367, "shear_modulus_gpa": 6.84, "electronic_dielectric_constant": 7.195, "hse06_gap_between_levels_at_gamma_ev": 1.322, "failures": [], "structure_from_the_learned_potential": {"cubic_cell_side_angstrom": 14.412, "positions_angstrom": {"Ge": [[5.603, 7.483, 3.573], [9.244, 4.751, 1.495], [13.178, 6.698, 10.856], [4.418, 10.545, 12.629], [13.187, 13.05, 0.367], [4.494, 4.064, 9.957], [14.129, 13.586, 10.636], [2.604, 2.75, 13.027], [11.545, 6.493, 2.684], [10.207, 5.602, 9.04], [1.792, 11.426, 8.111], [3.393, 5.06, 7.196], [8.77, 3.26, 7.687], [8.156, 0.356, 0.792], [13.681, 1.485, 13.259], [5.408, 13.419, 0.089], [7.014, 10.23, 5.709]], "Se": [[2.946, 0.907, 11.47], [2.617, 2.664, 0.981], [0.367, 3.552, 12.93], [3.305, 13.437, 5.32], [6.296, 6.197, 5.438], [2.566, 6.922, 0.029], [2.038, 10.474, 12.624], [9.144, 8.866, 13.612], [5.417, 9.216, 10.948], [5.14, 12.624, 4.052], [6.672, 2.179, 7.965], [7.722, 3.345, 2.738], [12.782, 0.926, 0.975], [2.208, 9.114, 8.546], [7.05, 12.589, 5.438], [7.412, 12.506, 0.987], [13.203, 0.583, 4.653], [0.336, 5.47, 2.639], [14.024, 9.572, 6.592], [12.724, 3.666, 5.916], [14.05, 11.831, 9.062], [5.065, 9.509, 6.868], [2.182, 2.526, 4.896], [5.182, 9.82, 0.344], [8.942, 9.351, 6.782], [6.065, 1.339, 0.017], [5.141, 12.769, 12.234], [9.902, 3.356, 9.767], [8.406, 4.687, 13.673], [1.425, 6.232, 6.641], [12.078, 5.499, 12.569], [9.106, 5.496, 6.946], [6.967, 9.416, 3.474], [10.776, 0.516, 7.793], [6.347, 2.631, 10.232], [3.447, 13.353, 1.303], [4.097, 4.463, 12.292], [0.472, 13.713, 13.054], [2.924, 3.11, 8.475], [8.833, 1.283, 2.883], [12.446, 6.218, 8.656], [4.781, 6.136, 8.82], [1.099, 6.187, 10.941], [13.159, 9.02, 11.295], [11.681, 11.674, 13.577], [10.62, 12.906, 6.621], [12.205, 6.898, 4.886], [3.332, 8.036, 3.749], [3.48, 12.724, 9.132], [9.784, 0.772, 13.572], [9.955, 10.749, 2.824], [11.791, 13.989, 10.838], [12.378, 10.31, 5.074], [0.1, 11.885, 1.913], [9.932, 1.93, 6.109], [1.106, 1.032, 10.008], [13.737, 2.625, 7.746], [6.102, 6.157, 1.675], [8.895, 7.113, 10.294], [1.764, 11.609, 5.709], [12.814, 7.951, 1.202], [8.589, 0.136, 11.661], [12.168, 1.834, 11.483], [10.648, 11.038, 10.39], [7.285, 12.537, 9.216], [11.559, 4.263, 1.808], [4.698, 4.464, 5.268], [9.223, 6.894, 2.499], [10.799, 12.927, 2.709]], "Sn": [[1.239, 8.746, 10.89], [14.275, 8.387, 4.038], [0.55, 4.466, 4.95], [9.426, 11.364, 8.267], [8.38, 11.835, 11.835], [0.796, 0.755, 6.442], [5.19, 7.159, 13.768], [5.276, 10.904, 8.98], [11.025, 9.712, 0.713], [2.59, 9.275, 1.383], [13.089, 12.596, 3.988], [3.033, 5.42, 2.261], [9.765, 6.584, 12.621], [4.446, 1.275, 2.39]]}}, "structure_relaxed_by_dft": {"cubic_cell_side_angstrom": 14.453, "positions_angstrom": {"Ge": [[5.604, 7.543, 3.568], [9.237, 4.823, 1.417], [13.223, 6.698, 10.817], [4.372, 10.583, 12.621], [13.265, 13.064, 0.399], [4.57, 4.048, 10.005], [14.133, 13.659, 10.7], [2.568, 2.767, 13.052], [11.601, 6.492, 2.636], [10.258, 5.599, 9.025], [1.789, 11.476, 8.14], [3.467, 5.028, 7.231], [8.798, 3.212, 7.745], [8.11, 0.366, 0.862], [13.703, 1.484, 13.343], [5.381, 13.408, 0.121], [7.047, 10.288, 5.734]], "Se": [[2.881, 0.962, 11.441], [2.566, 2.59, 0.955], [0.331, 3.571, 12.985], [3.372, 13.493, 5.417], [6.313, 6.287, 5.442], [2.574, 6.875, 14.445], [1.986, 10.471, 12.622], [9.225, 8.929, 13.629], [5.399, 9.27, 10.937], [5.207, 12.702, 4.091], [6.754, 2.058, 8.104], [7.613, 3.45, 2.583], [12.854, 0.886, 1.041], [2.224, 9.154, 8.519], [7.168, 12.645, 5.43], [7.394, 12.53, 1.031], [13.291, 0.52, 4.728], [0.365, 5.563, 2.682], [14.108, 9.643, 6.615], [12.845, 3.652, 5.968], [14.094, 11.903, 9.109], [5.04, 9.644, 6.844], [2.244, 2.607, 4.833], [5.143, 9.826, 0.283], [8.878, 9.339, 6.923], [6.014, 1.298, 0.044], [5.087, 12.826, 12.287], [9.894, 3.394, 9.842], [8.446, 4.771, 13.619], [1.512, 6.245, 6.695], [12.118, 5.531, 12.567], [9.108, 5.46, 6.965], [6.99, 9.469, 3.509], [10.824, 0.481, 7.898], [6.383, 2.578, 10.349], [3.424, 13.293, 1.343], [4.098, 4.457, 12.343], [0.496, 13.802, 13.128], [3.015, 3.077, 8.526], [8.71, 1.399, 2.931], [12.541, 6.072, 8.64], [4.887, 6.109, 8.842], [1.111, 6.223, 10.905], [13.156, 9.053, 11.116], [11.778, 11.704, 13.618], [10.768, 12.899, 6.761], [12.21, 6.907, 4.839], [3.323, 8.054, 3.698], [3.448, 12.768, 9.222], [9.775, 0.726, 13.707], [10.031, 10.747, 2.809], [11.768, 14.011, 10.949], [12.418, 10.352, 5.114], [0.096, 11.815, 1.937], [9.97, 1.875, 6.183], [0.968, 1.146, 10.094], [14.007, 2.628, 7.735], [6.178, 6.288, 1.638], [9.039, 7.225, 10.254], [1.814, 11.662, 5.741], [12.908, 7.94, 1.151], [8.548, 0.158, 11.783], [12.169, 1.817, 11.564], [10.552, 11.072, 10.491], [7.258, 12.647, 9.24], [11.524, 4.242, 1.778], [4.765, 4.488, 5.279], [9.298, 6.959, 2.466], [10.851, 12.948, 2.733]], "Sn": [[1.21, 8.781, 10.838], [14.283, 8.409, 4.033], [0.572, 4.526, 4.996], [9.399, 11.413, 8.327], [8.267, 11.897, 11.876], [0.936, 0.769, 6.399], [5.197, 7.154, 13.757], [5.276, 10.985, 8.984], [11.127, 9.737, 0.701], [2.563, 9.246, 1.325], [13.139, 12.605, 3.996], [3.04, 5.367, 2.248], [9.839, 6.666, 12.595], [4.384, 1.223, 2.425]]}}, "run_times": ["melt and quench on a learned NEP in LAMMPS, and an anneal on PET-MAD-S 1.6, 6 runs (100 atoms): 1,146 to 1,347 s each on 4 vCPUs (AMD EPYC).", "r²SCAN+rVV10 relaxation in VASP, 6 runs (100 atoms): 515 to 937 s each on 16 vCPUs (AMD EPYC, Intel Xeon).", "r²SCAN response to a field in VASP, 4 runs (100 atoms): 1,128 to 2,707 s each on 16 vCPUs (AMD EPYC, Intel Xeon).", "r²SCAN+rVV10 force constants in VASP, 4 runs (100 atoms): 568 to 713 s each on 16 vCPUs (AMD EPYC, Intel Xeon).", "r²SCAN+rVV10 elastic constants in VASP, 6 runs (100 atoms): 695 to 1,497 s each on 16 vCPUs (AMD EPYC, Intel Xeon).", "HSE06 levels in VASP, 4 runs (100 atoms): 207 to 281 s each on 16 vCPUs (AMD EPYC).", "r²SCAN optical spectrum in VASP, 4 runs (100 atoms): 349 to 914 s each on 16 vCPUs (AMD EPYC, Intel Xeon)."]}